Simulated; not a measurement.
{"formula": "Rb2Fe4O7", "space_group": "P-31m", "property": "band gap", "method": {"name": "HSE06, without phonons or spin–orbit coupling", "program": "dft", "known_error": "In our tests on 44 magnetic insulators of 3d metals, HSE06 missed the measured gap, mostly an edge of absorption, by 0.7 eV on average, and was usually too wide."}, "notes": ["Whether the gap is direct is judged in the zone of the magnetic cell, which is twice as large as the crystal's primitive cell and folds its bands.", "Excitations within a partly filled d shell can absorb light far below this gap.", "The remaining notes are on the crystal's structure and ground state.", "r²SCAN+U can choose the wrong magnetic order, or give one to a crystal that really has none."], "structure": {"cell": {"a": 5.256, "c": 6.977}, "sites": [["Rb", "2c", "1/3", "2/3", 0], ["Fe", "2d", "1/3", "2/3", 0.5], ["Fe", "2e", 0, 0, 0.2704], ["O", "1a", 0, 0, 0], ["O", "6k", 0.347, 0, 0.3404]], "relaxed_in": "r²SCAN+U (U = 2.5 eV on Fe)", "starting_structure": "a calculated one from the Materials Project"}, "values": {"band_gap_eV": 3.29, "gap_type": "indirect", "least_direct_gap_eV": 3.39, "sizes_of_the_largest_moments_within_atomic_spheres_μB": {"Fe": 4.04}}, "ground_state": {"method": "r²SCAN+U", "program": "dft", "energy_above_hull_meV_per_atom": 21, "band_gap_eV": 2.33, "magnetic_order": "antiferromagnetic"}, "run_times": {"this_property": ["HSE06 single point with band energies (26 atoms, 32 k-points, bands at 2 k-points, spin-polarised): 85 s on 16 vCPUs (Intel Xeon)."]}}